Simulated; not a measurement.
{"formula": "NiCu5Au6", "space_group": "Immm", "property": "relaxed structure and formation energy", "method": {"name": "r²SCAN", "program": "our DFT code", "known_error": "On alloys and other crystals with few anions or none in our tests, it missed measured formation enthalpies by 0.05 eV per atom and volumes by 1.5% on average. Its competing phases and elements may have used any of our builds. Put on one zero, their energies agreed within 0.13 meV per atom in nine of ten, but about one magnetic run in fifty ended in another state."}, "notes": ["A learned potential took the relaxation's first steps, and DFT finished it. No distortion of lower symmetry was looked for, except any that an order of spins or orbitals brings, so the crystal may be unstable against one.", "The values with spin–orbit coupling rest on a further run, with no atom moved. All the others leave it out. In our tests on six compounds, our DFT code and VASP differed by 0.01 eV per atom on average in the coupling's effect on the formation energy.", "The hull is built from a list of measured and predicted phases of these elements, in the same method. Most of those were relaxed by a learned potential and then loosely by DFT, which in a few left the potential's cell as it was.", "In our tests the cohesive energies of 22 transition metals missed by 0.4 eV per atom on average, and a compound carries its elements' errors in proportion.", "The states at the Fermi level are averaged over about 0.1 eV.", "A label such as Cu1 counts that element's sites, in the structure's order.", "The formation energy is relative to ferromagnetic fcc Ni, fcc Cu and fcc Au.", "Our list of phases has no other structure of this formula, so none was compared."], "structure": {"cell": {"a": 4.042, "b": 7.09, "c": 12.073}, "sites": [["Ni", "2a", 0, 0, 0], ["Cu", "2d", 0.5, 0, 0.5], ["Cu", "4i", 0, 0, 0.3344], ["Cu", "4j", 0.5, 0, 0.166], ["Au", "4h", 0, 0.2527, 0.5], ["Au", "8l", 0, 0.2487, 0.1662]], "relaxed_in": "r²SCAN", "before_relaxation": {"source": "a calculated one from the Alexandria database", "space_group": "Immm", "cell": {"a": 4.156, "b": 6.956, "c": 12.431}, "sites": [["Ni", "2a", 0, 0, 0], ["Cu", "2d", 0.5, 0, 0.5], ["Cu", "4i", 0, 0, 0.3341], ["Cu", "4j", 0.5, 0, 0.1663], ["Au", "4h", 0, 0.2525, 0.5], ["Au", "8l", 0, 0.2484, 0.1661]]}}, "values": {"formation_energy_eV_per_atom": -0.026, "energy_above_hull_meV_per_atom": 23, "cohesive_energy_eV_per_atom": 3.75, "band_gap_eV": 0.0, "states_at_fermi_level_per_eV_per_atom": 0.33, "unenhanced_sommerfeld_coefficient_mJ_per_K2_per_mol_of_atoms": 0.79, "density_g_per_cm3": 14.96, "volume_Å3_per_atom": 14.42, "magnetic_order": "none", "formation_energy_with_spin_orbit_eV_per_atom": -0.041, "band_gap_with_spin_orbit_eV": 0.0, "states_at_fermi_level_with_spin_orbit_per_eV_per_atom": 0.35, "dimensions_of_bonding": 3, "is_polar": false, "nearest_neighbours_Å": {"Cu–Au": 2.66, "Ni–Au": 2.67}, "neighbours": {"Ni": "8 Au (4 at 2.67 and 4 at 2.68 Å) and 4 Cu at 2.85 Å [cuboctahedron]", "Cu1": "8 Au (4 at 2.68 and 4 at 2.70 Å) and 4 Cu at 2.84 Å [cuboctahedron]", "Cu2": "8 Au (2 at 2.68 and 6 at 2.69 Å) and 4 Cu (2 at 2.84 and 2 at 2.87 Å) [cuboctahedron]", "Cu3": "8 Au (2 at 2.66, 4 at 2.68 and 2 at 2.70 Å), 2 Ni at 2.85 Å and 2 Cu at 2.87 Å [cuboctahedron]", "Au1": "6 Cu (2 at 2.66, 2 at 2.68 and 2 at 2.70 Å), 2 Ni at 2.68 Å and 4 Au at 2.85 Å [cuboctahedron]", "Au2": "1 Ni at 2.67 Å, 7 Cu (3 at 2.68, 3 at 2.69 and 1 at 2.70 Å) and 4 Au (2 at 2.85 and 2 at 2.86 Å) [cuboctahedron]"}, "lowest_mixture_of_other_formulas": [{"formula": "CuAu", "space_group": "P4/mmm", "share_of_atoms": 0.5, "formation_energy_eV_per_atom": -0.055, "structure_is_from": "the Materials Project"}, {"formula": "Cu2Au3", "space_group": "I4/mmm", "share_of_atoms": 0.417, "formation_energy_eV_per_atom": -0.05, "structure_is_from": "Alexandria"}, {"formula": "Ni", "share_of_atoms": 0.083}], "energy_above_that_mixture_meV_per_atom": 23}, "notes_on_the_results": {"notes": ["No lower state came from starting with parallel or opposed spins."]}, "run_times": {"relaxation_and_ground_state": ["The learned potential PET-OMat, first guess at the structure, which DFT may not use (12 atoms): 12 s on 4 vCPUs (AMD EPYC).", "Our DFT code, r²SCAN single point, 8 runs (12 atoms): from 15 s (240 k-points, light settings) to 46 s (480 k-points) on 4 vCPUs (Intel Xeon), summing to 3.7 min.", "Our DFT code, r²SCAN single point, 4 runs (24 atoms, spin-polarised, light settings): from 34 s (120 k-points) to 95 s (144 k-points) on 16 vCPUs, summing to 4.1 min.", "Our DFT code, r²SCAN relaxation, 2 runs (12 atoms): 13 s (243 k-points, 5 steps) and 28 s (480 k-points, 6 steps) on 16 vCPUs (Intel Xeon).", "Our DFT code, r²SCAN single point with band energies (12 atoms, 300 k-points, bands at 192 k-points): 13 s on 16 vCPUs (AMD EPYC).", "Our DFT code, r²SCAN single point with density of states (12 atoms, 135 k-points, 1,080-point k-mesh for the density of states): 29 s on 16 vCPUs (Intel Xeon).", "Our DFT code, r²SCAN+SOC single point with density of states (12 atoms, 135 k-points, 1,080-point k-mesh for the density of states): 36 s on 16 vCPUs (AMD EPYC).", "Together these used 1.9 vCPU-hours."]}}